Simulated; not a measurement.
{"step": "Al(C2H5)2Br* → Al(C2H5)2* + Br*", "face": "D0₂₃-ZrAl₃(110)", "about": "Part of a network of reactions for the thermal atomic layer deposition of ZrAl3 on itself. The slab was cut from the crystal at rev-vdW-DF2's lattice (a = 4.007, c = 17.296 Å), and is 8.6 Å thick, with its lowest 57% of atoms held and Al outermost. In rev-vdW-DF2 it had the lowest surface energy of 26 endings of 5 low-index faces that aren't polar, each in its smallest cell, at chemical potentials midway between those of the film's equilibria with its two neighbouring solids. In rev-vdW-DF2's tests of this slab with Cl, CO and an adatom, a finer k-mesh than the energies' moved an energy of adsorption by up to 0.03 eV (1.9%), a wider cell (where the site was the same) by 0.01 eV (0.7%), and more held layers by 0.05 eV (3.6%), where the percentages are of those energies' mean size. The film is taken to be this form of the crystal, though it may grow in another, or be amorphous.", "method": "Plane-wave PAW DFT in our DFT code. rev-vdW-DF2 made the structures and vibrations, from starts that learned potentials proposed, and r²SCAN+rVV10, optB88-vdW and RPBE are single points on those structures. optB88-vdW is close kin to rev-vdW-DF2, so their agreement shows little, and RPBE has no dispersion, so it binds large fragments too weakly. A star marks what is adsorbed. Each fragment is alone in its cell on a clean face, where a film that grows is crowded and rough. Energies are electronic, with no zero-point energy unless they say so. The slab is Al66Zr18, with its lowest 48 atoms held, in a cell of 1.47 nm² by 27.5 Å, with a dipole correction. Its k-mesh is 2×2 shifted for structures and 3×3 shifted for energies, which are extrapolated from a Gaussian smearing of 0.2 eV. Each energy had a search for lower electronic states. rev-vdW-DF2's also tested for a magnet, and the other methods have spin only where it found one. Wavenumbers are with the slab held still, so by the reduced mass the stretch of a bond to one of its atoms is too low, by up to about half where that atom is much the lighter. Reactants and products are each at their lowest found, and apart, from runs that aren't among those timed here. Free molecules and solids were relaxed in rev-vdW-DF2 too, in cells and meshes of their own, and each method has one cutoff for them and the slab. Atoms count as bonded within 1.22 times the sum of their covalent radii plus 0.1 Å, and hollows of different stacking aren't told apart.", "search": "The learned potential PET-MAD began 18 scans and 40 guesses with the bonds half made, and refined the lowest, which it also tried at 24 other places. Another learned potential climbed from 32 copies of the lowest tops. DFT tried 4 of the lowest paths, and a lower one may exist. Moves between sites and conformers are taken to be faster than the step. One calculator jumped between all these structures, which is the likely cause of any warning on its trajectory's energy.", "known_errors": ["Against 15 barriers of small molecules on Ru, Rh, Ir and NiAl, derived from measurements (three are those of functionals that match molecular beams, one of them RPBE), the mean absolute error was 0.41 eV (46% of the mean size) in rev-vdW-DF2, 0.50 (55%) in r²SCAN+rVV10, 0.35 (39%) in optB88-vdW and 0.16 (18%) in RPBE. On average rev-vdW-DF2 put the 7 from the gas 0.56 eV (77%) too low, the 5 splittings on the surface 0.29 eV (31%) too low and the 3 recombinations 0.28 eV (22%) too high. In rev-vdW-DF2, 29 differences between them of over 0.2 eV (0.87 on average) were 58% off, and 86% had the right sign. So rev-vdW-DF2 missed our pass mark (0.2 eV and 25%, with differences under 50% off and 85% right in sign). RPBE met it. Trends between faces are barely tested. No measured case had a halogen, a precursor or a large ligand, or was on Mo or a silicide.", "In all 26 whole reactions that were checked against tabulated enthalpies (of metal halides, carbonyls and RuO₄), all four methods put the way from the gaseous precursor to the film too far uphill, by a mean 1.6 to 1.9 eV a molecule (47% to 57% of the mean size). Their spread doesn't show this error, and how it's shared among the steps is unknown.", "A random 162 steps were searched again on PET-MAD alone, about three times as hard and from another seed. In rev-vdW-DF2 its top was over 0.1 eV lower (about 14% of a typical barrier) in 24, and that much higher in 11. Only 10 of the lower ones were converged saddles that lead to the products, and those were at most 0.5 eV lower.", "As a test of the program alone, VASP made r²SCAN+rVV10 single points on the same structures for 1099 steps of smaller fragments without spin. Its barriers differed from our DFT code's by a mean 0.004 eV (0.6% of their mean size), and by at most 0.03."], "outcome": "The top is a saddle that was converged on DFT's forces, with a negative curvature along its mode. DFT relaxations from its two sides gave the structures before and after it. Those could stop at 0.05 eV/Å, so either may be a shelf and no true minimum.", "top_above_the_reactants_eV": {"rev-vdW-DF2": 0.03, "r²SCAN+rVV10": 0.02, "optB88-vdW": 0.05, "RPBE": 0.01, "range": "0.04 eV, of values near zero (0.03 eV without RPBE)"}, "top_above_the_free_molecule_eV": {"rev-vdW-DF2": -1.66, "r²SCAN+rVV10": -1.8, "optB88-vdW": -1.62, "RPBE": -0.52, "range": "1.28 eV, 91% of their mean size (0.18 eV without RPBE)", "signs": "agree"}, "rates": {"about": "By transition-state theory, at kT/h over the highest in free energy of the top and the two sides, with no tunnelling, diffusion or count of equivalent paths. Where two fragments meet, a constant is per site, and is to be multiplied by both coverages. The adsorbate's atoms vibrate harmonically on a rigid slab, with imaginary modes and those under 50 cm⁻¹ raised to that, which understates the entropy of what is loosely bound.", "°C": [200, 300, 400], "forward": {"rev-vdW-DF2_zero_point_change_to_the_top_eV": 0.0, "rev-vdW-DF2_prefactor_over_the_top_at_300_°C_per_s": "8.7e+11", "log10_rate_constant_per_s": {"rev-vdW-DF2": [11.6, 11.7, 11.7], "r²SCAN+rVV10": [11.7, 11.8, 11.8], "optB88-vdW": [11.4, 11.5, 11.6], "RPBE": [11.8, 11.8, 11.9], "range": [0.4, 0.3, 0.3], "range_without_RPBE": [0.3, 0.3, 0.2]}}, "from_the_gas": {"about": "Of an ideal gas that is trapped at every collision, and then either leaves or takes this step, on 15 sites a nm².", "collisions_per_site_and_s_at_10_Pa": [6300.0, 5700.0, 5300.0], "log10_chance_per_collision": {"rev-vdW-DF2": [0.0, 0.0, 0.0], "r²SCAN+rVV10": [0.0, 0.0, 0.0], "optB88-vdW": [0.0, 0.0, 0.0], "RPBE": [-0.9, -1.7, -2.2], "range": [0.9, 1.7, 2.2], "range_without_RPBE": [0.0, 0.0, 0.0]}}}, "in_rev-vdW-DF2": {"apart": {"Al(C2H5)2Br*": "Al to 3 Al and 1 Zr; Br to 1 Al; C to 1 Al", "Br*": "Br to 2 Al"}, "along_the_path": {"before": {"eV_against_the_top_on_the_structures_mesh": -0.03, "parting_Al1–Br2_Å": 2.68, "bonded": "Al to 3 Al and 1 Zr; Br to 1 Al; C to 1 Al"}, "top": {"eV_against_the_top_on_the_structures_mesh": 0.0, "parting_Al1–Br2_Å": 3.02, "bonded": "Al to 3 Al and 1 Zr; Br to 1 Al; C to 1 Al"}, "after": {"eV_against_the_top_on_the_structures_mesh": -0.07, "parting_Al1–Br2_Å": 3.69, "bonded": "Al to 3 Al and 1 Zr; Br to 2 Al; C to 1 Al"}}, "at_the_top": {"bonds_to_the_slab_Å": {"Al1–Al(s)": [2.67, 2.96, 3.03], "Al1–Zr(s)": [2.83], "Br2–Al(s)": [2.48], "C10–Al(s)": [2.19]}, "own_bonds_Å": {"Al1–Br2": 3.02, "Al1–C3": 1.99, "C3–C6": 1.53, "Al1–C10": 2.26, "C10–C13": 1.53}, "bader_charge_e": -1.15, "bader_charges_e": {"Al1": 1.17, "Br2": -0.77, "C3": -0.65, "C6": 0.03, "C10": -0.85, "C13": 0.02}, "work_function_eV": {"clean": 4.21, "with_it": 4.18}, "d_band_centre_of_the_bonded_atoms_when_clean_eV": 1.24, "largest_move_of_a_slab_atom_Å": 0.23, "wavenumbers_cm-1": "34i 43 61 74 77 96 112 143 147 155 173 206 216 227 238 330 373 491 554 577 861 895 928 934 974 995 1155 1166 1183 1209 1359 1362 1376 1382 1427 1440 1448 1456 2867 2869 2909 2913 2922 2930 2970 2978 2982 3003", "structure_Å": "Al1 0.00 0.00 1.31; Br2 -0.05 2.84 2.33; C3 -1.09 -0.59 2.87; H4 -2.06 -0.07 2.72; H5 -1.32 -1.66 2.71; C6 -0.60 -0.35 4.30; H7 0.32 -0.91 4.52; H8 -0.38 0.71 4.49; H9 -1.35 -0.66 5.04; C10 2.09 -0.36 2.09; H11 1.59 0.32 2.81; H12 3.09 0.09 2.05; C13 2.18 -1.78 2.68; H14 2.88 -2.40 2.10; H15 2.53 -1.77 3.73; H16 1.21 -2.30 2.66; Zr(s) -0.42 0.09 -1.49; Al(s) -0.96 2.50 0.05; Al(s) 2.24 -0.43 -0.09; Al(s) 0.14 -2.53 -0.35"}}, "notes": ["Al(C2H5)2* has no energy, as it relaxed to Al(C2H5)* + C2H5*.", "No barrier was sought between the gas and its adsorbed state."], "run_times": ["a search for a fragment's poses with the learned potential PET-MAD (100 atoms): 970 s on 16 vCPUs (Intel Xeon).", "a search for a step's saddles with the learned potential PET-MAD (100 atoms): 601 s on 16 vCPUs (AMD EPYC).", "rev-vdW-DF2 search for a saddle and its ends in our DFT code, with the learned potential PET-MAD choosing the steps, 2 runs (100 atoms): 256 to 586 s each on 16 vCPUs (AMD EPYC, Intel Xeon).", "rev-vdW-DF2 relaxation of a slab in our DFT code (84 atoms): 34 s on 16 vCPUs (Intel Xeon).", "rev-vdW-DF2 single point on a slab in our DFT code, with a search for lower electronic states, 3 runs (84 to 100 atoms): 20 to 343 s each on 16 vCPUs (AMD EPYC).", "r²SCAN+rVV10 single point on a slab in our DFT code, with a search for lower electronic states, 2 runs (84 to 100 atoms): 112 to 277 s each on 16 vCPUs (AMD EPYC, Intel Xeon).", "optB88-vdW single point on a slab in our DFT code, with a search for lower electronic states, 2 runs (84 to 100 atoms): 48 to 71 s each on 16 vCPUs (AMD EPYC).", "RPBE single point on a slab in our DFT code, with a search for lower electronic states, 2 runs (84 to 100 atoms): 30 to 33 s each on 16 vCPUs (AMD EPYC).", "searches for saddles and their ends with a learned potential, and not DFT (100 atoms): 15 s on one shared H100.", "rev-vdW-DF2 force constants of an adsorbate by finite differences in our DFT code, 3 runs (100 atoms): 419 to 1,151 s each on 16 vCPUs (AMD EPYC, Intel Xeon)."]}